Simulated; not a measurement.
{"formula": "Bi7O6F9", "space_group": "Aem2", "property": "orbital make-up of the electronic states", "method": {"name": "r²SCAN, with Löwdin's projections of the states", "program": "our DFT code", "known_error": "In our tests on 61 crystals, our DFT code and VASP agreed within 0.05 eV on a centre and 1 point on a share nine times in ten, but another choice of orbitals often changes a share by 10 to 60% of itself, and typically moves a centre by 0.1 eV, or by 0.3 for an early metal's d and 0.7 for a metal's p."}, "notes": ["Our DFT code projects the states on free atoms' orbitals, made orthogonal by Löwdin's method, and our own script averages over energy, so counts and shares are approximate.", "A shell's centre is the mean energy of the middle 80% of its filled states, over all its element's atoms, and its marks are the means around their 10% and 90% points. Its count includes its share of the bonds, so a formally empty shell has one too.", "What a shell has below the lowest energy that is counted, as in the 2s bands of N, O and F, is left out, so its count can be short.", "Energies are from the valence-band top, and states are counted down to −12 eV, or −17 for Bi 6s. A shell may have gaps between its marks, so its centre is a mean and needn't be a level. Weight in a distant band can pull a mark far out, and the centre too.", "The shares of the highest filled and the lowest empty state are means over any states that are degenerate with them. Those within 0.3 eV can differ, since a flatter band nearby can outweigh that state.", "The rest of the states lies in shells that aren't named, such as most elements' outer s, or in no orbital, as between the atoms.", "These states are calculated without spin–orbit coupling, which would split Bi 6p.", "The remaining notes are on the crystal's structure and ground state.", "With spin–orbit coupling a gap in r²SCAN is usually too narrow, so it needn't be nearer the real one than the gap without."], "caution": "The crystal's structure or ground state is in some doubt; see the notes after the results.", "values": {"filled_shells": {"Bi 6s": {"electrons_per_atom": 1.8, "centre_eV": -8.01, "lower_mark_eV": -10.2, "upper_mark_eV": -1.0}, "Bi 6p": {"electrons_per_atom": 1.2, "centre_eV": -3.78, "lower_mark_eV": -5.6, "upper_mark_eV": -1.2}, "O 2p": {"electrons_per_atom": 5.0, "centre_eV": -2.16, "lower_mark_eV": -5.6, "upper_mark_eV": -0.5}, "F 2p": {"electrons_per_atom": 5.6, "centre_eV": -3.9, "lower_mark_eV": -5.7, "upper_mark_eV": -2.4}}, "shares_within_0.3_eV_of_the_valence_band_top_percent": {"O 2p": 72, "Bi 6s": 16, "F 2p": 5, "Bi 6p": 5, "the rest": 2}, "shares_within_0.3_eV_of_the_conduction_band_bottom_percent": {"Bi 6p": 79, "O 2p": 4, "F 2p": 3, "Bi 6s": 1, "the rest": 12}, "shares_of_the_highest_filled_state_percent": {"O 2p": 76, "Bi 6s": 15, "Bi 6p": 4, "F 2p": 3, "the rest": 2}, "shares_of_the_lowest_empty_state_percent": {"Bi 6p": 82, "O 2p": 5, "Bi 6s": 2, "F 2p": 1, "the rest": 10}}, "structure": {"cell": {"a": 5.861, "b": 41.15, "c": 5.728}, "sites": [["Bi", "4c", 0.2446, 0.25, 0], ["Bi", "8d", 0.1901, 0.1034, 0.0265], ["Bi", "8d", 0.2081, 0.1739, 0.5797], ["Bi", "8d", 0.2491, 0.029, 0.5906], ["O", "4a", 0, 0, 0.3299], ["O", "4b", 0.5, 0, 0.3025], ["O", "8d", 0.0031, 0.0764, 0.2787], ["O", "8d", 0.0159, 0.1484, 0.3124], ["F", "4c", 0.379, 0.25, 0.636], ["F", "8d", 0.0282, 0.2183, 0.2916], ["F", "8d", 0.3675, 0.1962, 0.9653], ["F", "8d", 0.3855, 0.1285, 0.6159], ["F", "8d", 0.4064, 0.0593, 0.9657]], "relaxed_in": "r²SCAN", "starting_structure": "a calculated one from the Materials Project"}, "ground_state": {"method": "r²SCAN", "program": "our DFT code", "energy_above_hull_meV_per_atom": 50, "magnetic_order": "none"}, "notes_on_the_results": {"notes": ["The remaining notes are on the crystal's structure and ground state.", "The crystal's relaxation moved far from the starting structure.", "Another structure of this formula, one from the Materials Project in space group Aea2, lies 20 meV per atom below the crystal.", "The ground state's band edges weren't searched for again with spin–orbit coupling, so its gap with that may be too wide.", "Without spin–orbit coupling, a wide gap in r²SCAN of an oxide of Bi is typically within about 10% of the measured edge of absorption."]}, "run_times": {"this_property": ["Our DFT code, r²SCAN single point with density of states (44 atoms, 5×5×5 k-mesh, 10×10×10 k-mesh for the density of states): 19 min on 16 vCPUs (Intel Xeon)."]}}